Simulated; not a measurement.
{"formula": "Ba2FeUO6", "space_group": "Fm-3m", "property": "relaxed structure and formation energy", "method": {"name": "r²SCAN+U (U = 2.5 eV on Fe and 1 eV on uranium)", "program": "dft", "known_error": "On oxides and halides of Ce and uranium in our tests, it missed measured formation enthalpies by 0.04 eV per atom on average."}, "notes": ["A learned potential took the relaxation's first steps, and DFT finished it. No distortion of lower symmetry was looked for, except any that an order of spins or orbitals brings, so the crystal may be unstable against one.", "The values with spin–orbit coupling rest on a further run, with no atom moved and the spins started along c. All the others leave it out.", "The hull is built from a list of measured and predicted phases of these elements, in the same method. Most of those were relaxed by a learned potential and then loosely by DFT, which in a few left the potential's cell as it was.", "The energies of the metals with a U, and of O₂, F₂ and Cl₂, each have a shift that is fitted to measured formation enthalpies.", "The formation energy is relative to bcc Ba, Fe's fitted energy, uranium's fitted energy and O₂'s fitted energy.", "Our list of phases has no other structure of this formula, so none was compared.", "The moments on uranium are the spins alone, without the orbital moment, which opposes the spin and is usually as large or larger. The real moments on uranium, and their order, may be quite different, or they may vanish.", "Uranium has no stable isotope, so this crystal is radioactive.", "The formation energy isn't corrected for spin–orbit coupling.", "In our tests on oxides, the gap in r²SCAN with a U missed measured ones by 0.5 eV on average, and was about as often too wide as too narrow.", "With spin–orbit coupling a gap in r²SCAN+U is usually too narrow, so it needn't be nearer the real one than the gap without.", "r²SCAN+U can choose the wrong magnetic order, or give one to a crystal that really has none."], "caution": "Some of these results are doubtful; see the notes after them.", "values": {"formation_energy_eV_per_atom": -3.049, "energy_above_hull_meV_per_atom": 0, "band_gap_eV": 1.81, "gap_is_direct": false, "least_direct_gap_eV": 2.85, "density_g_per_cm3": 7.5, "volume_Å3_per_atom": 14.72, "magnetic_order": "ferromagnetic", "kind_of_order_is_decided_in_this_method": true, "net_moment_μB_per_formula_unit": 6.0, "band_gap_with_spin_orbit_eV": 1.64, "dimensions_of_bonding": 3, "is_polar": false, "nearest_neighbours_Å": {"Fe–O": 2.04, "U–O": 2.15, "Ba–O": 2.96}, "neighbours": {"Ba": "12 O at 2.96 Å [BaO₁₂ cuboctahedron]", "Fe": "6 O at 2.04 Å [FeO₆ octahedron]", "U": "6 O at 2.15 Å [UO₆ octahedron]", "O": "1 Fe at 2.04 Å, 1 U at 2.15 Å and 4 Ba at 2.96 Å"}, "shortest_distances_of_other_pairs_Å": {"Ba–Fe": 3.63, "Ba–U": 3.63}, "lowest_mixture_of_other_formulas": [{"formula": "Ba2U2O7", "space_group": "Imma", "share_of_atoms": 0.55, "formation_energy_eV_per_atom": -3.538, "structure_is_from": "the Materials Project"}, {"formula": "Ba2Fe2O5", "space_group": "P2_1/c", "share_of_atoms": 0.45, "formation_energy_eV_per_atom": -2.365, "structure_is_from": "the Materials Project"}], "energy_above_that_mixture_meV_per_atom": -39}, "measured": ["Measured at an unlisted temperature: a = 8.361 Å (Annales de Chimie (Paris), page 83, 1971; COD 1001094). The relaxed volume is 0.8% larger. In the measured cell, the relaxed fractional coordinates put every atom within 0.03 Å of its measured place.", "Measured: volume 14.61 Å³/atom (diffraction)."], "structure": {"cell": {"a": 8.382}, "sites": [["Ba", "8c", 0.25, 0.25, 0.25], ["Fe", "4a", 0, 0, 0], ["U", "4b", 0.5, 0.5, 0.5], ["O", "24e", 0.2438, 0, 0]], "relaxed_in": "r²SCAN+U (U = 2.5 eV on Fe and 1 eV on uranium)", "before_relaxation": {"source": "a measured one from the Crystallography Open Database", "space_group": "Fm-3m", "cell": {"a": 8.361}, "sites": [["Ba", "8c", 0.25, 0.25, 0.25], ["Fe", "4a", 0, 0, 0], ["U", "4b", 0.5, 0.5, 0.5], ["O", "24e", 0.241, 0, 0]]}}, "notes_on_the_results": {"notes": ["Through its 12 O, Ba shares faces with 6 Ba, 4 Fe and 4 U, and corners with 12 Ba. Through its 6 O, Fe shares faces with 8 Ba, and corners with 6 U. Through its 6 O, U shares faces with 8 Ba, and corners with 6 Fe.", "The relaxed crystal is itself among the listed phases, one from the Materials Project, and the Materials Project or the COD lists a sample in its space group.", "Occupations of the d and f shells' natural orbitals, out of 1 for each spin, with U = 2.5 eV on Fe and 1 eV on uranium: Fe, majority 1.00 × 3, 0.99 × 2 and minority 0.27 × 2, 0.08 × 3; U, majority 1.00, 0.25 × 3, 0.09 × 3 and minority 0.16 × 3, 0.09 × 3, 0.00. These 5f orbitals are found without spin–orbit coupling, which would mix them, so the real states are combinations of them.", "The electrons with a U may settle in several states, and this is the lowest that a search found in this cell.", "The band gap runs from the top of the valence bands at W in the majority spin to the bottom of the conduction bands at Γ in the other. The least direct gap within one spin lies at L."]}, "run_times": {"relaxation_and_ground_state": ["r²SCAN+U single point, 13 runs: from 6 s (10 atoms, 4×4×4 k-mesh, light settings) to 62 s (40 atoms, 16 k-points, spin-polarised, light settings) on 4 vCPUs (AMD EPYC), summing to 4.4 min.", "r²SCAN+U single point (20 atoms, 150 k-points, spin-polarised): 22 s on 16 vCPUs (AMD EPYC).", "r²SCAN+U search for the lowest filling of the orbitals, 2 runs (10 atoms, 16 k-points, spin-polarised, light settings): 6 to 34 s each on 4 vCPUs (AMD EPYC).", "r²SCAN+U relaxation (10 atoms, 5×5×5 k-mesh, spin-polarised, 6 steps): 52 s on 4 vCPUs (AMD EPYC).", "r²SCAN+U relaxation (20 atoms, 150 k-points, spin-polarised, 5 steps): 72 s on 16 vCPUs (AMD EPYC).", "r²SCAN+U single point with band energies, 4 runs (10 atoms, spin-polarised): from 11 s (4×4×4 k-mesh, bands at 14 k-points) to 23 s (7×7×7 k-mesh, bands at 25 k-points) on 4 vCPUs (AMD EPYC), summing to 72 s.", "r²SCAN+U+SOC single point with band energies (10 atoms, 4×4×4 k-mesh, bands at 14 k-points): 58 s on 4 vCPUs (AMD EPYC).", "r²SCAN+U+SOC single point with band energies (10 atoms, 4×4×4 k-mesh, with a search for the band edges over many further k-points): 54 s on 16 vCPUs (AMD EPYC).", "Together these used 72 vCPU-minutes."]}}